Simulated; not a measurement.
{"step": "Ta((CH3)3CNH)(NH2)* → Ta(NH2)* + (CH3)3CNH*", "face": "ε-TaN(10-11)", "about": "Part of a network of reactions for the thermal atomic layer deposition of TaN on itself. The slab was cut from the crystal at rev-vdW-DF2's lattice (a = 5.210, c = 2.913 Å), and is 9.2 Å thick, with its lowest 58% of atoms held and N outermost. In rev-vdW-DF2 it had the lowest surface energy of 12 endings with the film's own formula, of 4 low-index faces that aren't polar, each in its smallest cell. In rev-vdW-DF2's tests of this slab with Cl, CO and an adatom, a finer k-mesh than the energies' moved an energy of adsorption by up to 0.02 eV (0.7%), a wider cell (where the site was the same) by 0.006 eV (0.3%), and more held layers by 0.03 eV (1.1%), where the percentages are of those energies' mean size. Vibrations are taken on a rigid slab, so by the reduced mass the stretch of a bond to one of its N, other than H's, can be a quarter or more too low. The film is taken to be this form of the crystal, though it may grow in another, or be amorphous.", "method": "Plane-wave PAW DFT in our DFT code. rev-vdW-DF2 made the structures and vibrations, from starts that learned potentials proposed, and r²SCAN+rVV10, optB88-vdW and RPBE are single points on those structures. optB88-vdW is close kin to rev-vdW-DF2, so their agreement shows little, and RPBE has no dispersion, so it binds large fragments too weakly. A star marks what is adsorbed. Each fragment is alone in its cell on a clean face, where a film that grows is crowded and rough. Energies are electronic, with no zero-point energy unless they say so. The slab is Ta48N48, with its lowest 56 atoms held, in a cell of 1.12 nm² by 27.5 Å, with a dipole correction. Its k-mesh is 2×2 shifted for structures and 3×3 shifted for energies, which are extrapolated from a Gaussian smearing of 0.2 eV. Each energy had a search for lower electronic states. rev-vdW-DF2's also tested for a magnet, and the other methods have spin only where it found one. Wavenumbers are with the slab held still, so by the reduced mass the stretch of a bond to one of its atoms is too low, by up to about half where that atom is much the lighter. Reactants and products are each at their lowest found, and apart, from runs that aren't among those timed here. Atoms count as bonded within 1.22 times the sum of their covalent radii plus 0.1 Å, and hollows of different stacking aren't told apart.", "search": "The learned potential PET-MAD began 18 scans and 40 guesses with the bonds half made, and refined the lowest, which it also tried at 24 other places. Another learned potential climbed from 32 copies of the lowest tops. DFT tried 1 of the lowest paths, and a lower one may exist. Moves between sites and conformers are taken to be faster than the step. One calculator jumped between all these structures, which is the likely cause of any warning on its trajectory's energy.", "known_errors": ["Against 15 barriers of small molecules on Ru, Rh, Ir and NiAl, derived from measurements (three are those of functionals that match molecular beams, one of them RPBE), the mean absolute error was 0.41 eV (46% of the mean size) in rev-vdW-DF2, 0.50 (55%) in r²SCAN+rVV10, 0.35 (39%) in optB88-vdW and 0.16 (18%) in RPBE. On average rev-vdW-DF2 put the 7 from the gas 0.56 eV (77%) too low, the 5 splittings on the surface 0.29 eV (31%) too low and the 3 recombinations 0.28 eV (22%) too high. In rev-vdW-DF2, 29 differences between them of over 0.2 eV (0.87 on average) were 58% off, and 86% had the right sign. So rev-vdW-DF2 missed our pass mark (0.2 eV and 25%, with differences under 50% off and 85% right in sign). RPBE met it. Trends between faces are barely tested. No measured case had a halogen, a precursor or a large ligand, or was on Mo or a silicide.", "In all 26 whole reactions that were checked against tabulated enthalpies (of metal halides, carbonyls and RuO₄), all four methods put the way from the gaseous precursor to the film too far uphill, by a mean 1.6 to 1.9 eV a molecule (47% to 57% of the mean size). Their spread doesn't show this error, and how it's shared among the steps is unknown.", "A random 162 steps were searched again on PET-MAD alone, about three times as hard and from another seed. In rev-vdW-DF2 its top was over 0.1 eV lower (about 14% of a typical barrier) in 24, and that much higher in 11. Only 10 of the lower ones were converged saddles that lead to the products, and those were at most 0.5 eV lower.", "As a test of the program alone, VASP made r²SCAN+rVV10 single points on the same structures for 1099 steps of smaller fragments without spin. Its barriers differed from our DFT code's by a mean 0.004 eV (0.6% of their mean size), and by at most 0.03."], "outcome": "The top is a saddle that was converged on DFT's forces, with a negative curvature along its mode. DFT relaxations from its two sides gave the structures before and after it. Those could stop at 0.05 eV/Å, so either may be a shelf and no true minimum.", "top_above_the_reactants_eV": {"rev-vdW-DF2": 0.75, "r²SCAN+rVV10": 0.86, "optB88-vdW": 0.67, "RPBE": 0.67, "range": "0.19 eV, 26% of their mean size (0.19 eV without RPBE)"}, "reaction_energy_eV": {"rev-vdW-DF2": 0.05, "r²SCAN+rVV10": 0.02, "optB88-vdW": 0.06, "RPBE": 0.15, "range": "0.13 eV, of values near zero (0.04 eV without RPBE)", "signs": "too near zero to tell"}, "rates": {"about": "By transition-state theory, at kT/h over the highest in free energy of the top and the two sides, with no tunnelling, diffusion or count of equivalent paths. Where two fragments meet, a constant is per site, and is to be multiplied by both coverages. The adsorbate's atoms vibrate harmonically on a rigid slab, with imaginary modes and those under 50 cm⁻¹ raised to that, which understates the entropy of what is loosely bound.", "°C": [200, 300, 400], "forward": {"rev-vdW-DF2_zero_point_change_to_the_top_eV": -0.02, "rev-vdW-DF2_prefactor_over_the_top_at_300_°C_per_s": "1.7e+13", "log10_rate_constant_per_s": {"rev-vdW-DF2": [5.4, 6.8, 7.8], "r²SCAN+rVV10": [4.1, 5.8, 6.9], "optB88-vdW": [6.2, 7.4, 8.3], "RPBE": [6.2, 7.5, 8.3], "range": [2.1, 1.7, 1.4], "range_without_RPBE": [2.1, 1.6, 1.4]}}, "backward": {"rev-vdW-DF2_zero_point_change_to_the_top_eV": -0.02, "rev-vdW-DF2_prefactor_over_the_top_at_300_°C_per_s": "7.3e+12", "log10_rate_constant_per_s": {"rev-vdW-DF2": [5.6, 6.9, 7.8], "r²SCAN+rVV10": [4.1, 5.6, 6.7], "optB88-vdW": [6.5, 7.7, 8.5], "RPBE": [7.5, 8.5, 9.1], "range": [3.4, 2.9, 2.4], "range_without_RPBE": [2.4, 2.1, 1.8]}}}, "in_rev-vdW-DF2": {"apart": {"Ta((CH3)3CNH)(NH2)*": "Ta to 1 N and 4 Ta; N to 1 Ta (×2)", "Ta(NH2)*": "Ta to 2 N and 4 Ta; N to 1 Ta", "(CH3)3CNH*": "N to 2 Ta"}, "along_the_path": {"before": {"eV_against_the_top_on_the_structures_mesh": -0.7, "parting_Ta1–N15_Å": 2.19, "bonded": "Ta to 1 N and 4 Ta; N to 1 Ta (×2)"}, "top": {"eV_against_the_top_on_the_structures_mesh": 0.0, "parting_Ta1–N15_Å": 3.24, "bonded": "Ta to 1 N and 4 Ta; N to 1 Ta (×2)"}, "after": {"eV_against_the_top_on_the_structures_mesh": -0.21, "parting_Ta1–N15_Å": 3.97, "bonded": "Ta to 1 N and 4 Ta; N to 2 Ta; N to 1 Ta"}}, "at_the_top": {"bonds_to_the_slab_Å": {"Ta1–N(s)": [2.16], "Ta1–Ta(s)": [2.67, 2.86, 2.99, 3.03], "N15–Ta(s)": [2.04], "N17–Ta(s)": [2.22]}, "own_bonds_Å": {"C2–C6": 1.53, "C6–C7": 1.54, "C6–C11": 1.54, "C6–N15": 1.48, "Ta1–N17": 2.13}, "bader_charge_e": -0.4, "bader_charges_e": {"Ta1": 0.69, "C2": 0.01, "C6": 0.36, "C7": 0.02, "C11": 0.01, "N15": -1.19, "N17": -1.31}, "work_function_eV": {"clean": 4.28, "with_it": 3.29}, "d_band_centre_of_the_bonded_atoms_when_clean_eV": 0.9, "largest_move_of_a_slab_atom_Å": 0.31, "wavenumbers_cm-1": "76i 44 53 68 95 112 154 162 167 235 241 290 297 344 356 363 452 459 470 567 569 660 664 756 762 890 899 929 943 1003 1011 1158 1181 1193 1334 1335 1345 1373 1413 1418 1427 1441 1446 1454 1464 2878 2917 2931 2968 2986 2997 2999 3003 3007 3275 3315 3361", "structure_Å": "Ta1 0.00 0.00 1.10; C2 0.87 -3.96 2.64; H3 1.49 -3.08 2.41; H4 1.17 -4.34 3.63; H5 1.09 -4.74 1.90; C6 -0.61 -3.60 2.65; C7 -0.89 -2.53 3.72; H8 -0.27 -1.63 3.52; H9 -0.63 -2.90 4.73; H10 -1.94 -2.23 3.72; C11 -1.46 -4.85 2.94; H12 -2.53 -4.62 2.94; H13 -1.27 -5.61 2.17; H14 -1.19 -5.28 3.92; N15 -1.04 -3.06 1.34; H16 -2.04 -2.84 1.38; N17 -0.26 2.03 1.68; H18 0.42 2.51 2.27; H19 -1.21 2.19 2.06; Ta(s) 1.16 0.10 -1.30; Ta(s) -2.19 0.06 -0.73; Ta(s) -0.12 2.59 -0.46; Ta(s) -0.22 -2.54 -0.46; N(s) 1.41 -1.40 0.24"}}, "run_times": ["a search for a fragment's poses with the learned potential PET-MAD (115 atoms): 1,087 s on 16 vCPUs (AMD EPYC).", "a search for a step's saddles with the learned potential PET-MAD (115 atoms): 1,678 s on 16 vCPUs (Intel Xeon).", "rev-vdW-DF2 search for a saddle and its ends in our DFT code, with the learned potential PET-MAD choosing the steps (115 atoms): 2,328 s on 16 vCPUs (Intel Xeon).", "rev-vdW-DF2 relaxation of a slab in our DFT code (96 atoms): 72 s on 16 vCPUs (AMD EPYC).", "rev-vdW-DF2 single point on a slab in our DFT code, with a search for lower electronic states, 3 runs (96 to 115 atoms): 88 to 729 s each on 16 vCPUs (AMD EPYC, Intel Xeon).", "r²SCAN+rVV10 single point on a slab in our DFT code, with a search for lower electronic states, 2 runs (96 to 115 atoms): 280 to 332 s each on 16 vCPUs (AMD EPYC).", "optB88-vdW single point on a slab in our DFT code, with a search for lower electronic states, 2 runs (96 to 115 atoms): 114 to 127 s each on 16 vCPUs (AMD EPYC, Intel Xeon).", "RPBE single point on a slab in our DFT code, with a search for lower electronic states, 2 runs (96 to 115 atoms): 103 to 170 s each on 16 vCPUs (Intel Xeon).", "searches for saddles and their ends with a learned potential, and not DFT (115 atoms): 30 s on one shared H100.", "rev-vdW-DF2 force constants of an adsorbate by finite differences in our DFT code, 4 runs (115 atoms): 957 to 1,468 s each on 16 vCPUs (AMD EPYC, Intel Xeon)."]}